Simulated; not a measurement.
{"formula": "ScPt2In", "space_group": "Fm-3m", "property": "vacancy", "of": {"defect": "In vacancy", "ends_as": "Pt on In's site beside a vacancy of Pt", "charge": 0}, "method": {"name": "r²SCAN supercell, relaxed in a fixed cell", "program": "dft", "known_error": "In 25 pure metals the vacancy's energy was 0.3 eV from the measured one on average and up to 1.1 eV off; no alloy or metallic compound was checked, and of magnetic compounds only two oxides, whose O vacancies were 0.3 and 0.9 eV too high."}, "notes": ["It is in a supercell of 48 atoms that repeats every 9.3 Å.", "In the compound the chemical potential of In is at most its element's, and wherever it is lower, the vacancy costs less by as much.", "The values leave out spin–orbit coupling.", "The remaining notes are on the crystal's structure and ground state.", "A real form can lie above another if it is made at high pressure or temperature. DFT can also misrank two forms, as r²SCAN puts rutile above anatase, and hcp Co above bcc."], "structure": {"cell": {"a": 6.547}, "sites": [["Sc", "4a", 0, 0, 0], ["Pt", "8c", 0.25, 0.25, 0.25], ["In", "4b", 0.5, 0.5, 0.5]], "relaxed_in": "r²SCAN", "starting_structure": "a calculated one from the Materials Project"}, "values": {"formation_energy_with_its_atom_put_in_its_element_eV": 1.39, "the_same_with_no_atom_moved_eV": 2.42, "element_as": "tetragonal In (space group I4/mmm)", "change_of_net_moment_muB": 0.0}, "ground_state": {"method": "r²SCAN", "program": "dft", "energy_above_hull_meV_per_atom": 12, "magnetic_order": "none"}, "notes_on_the_results": {"notes": ["Relaxing moves the nearest atoms: 8 Pt by between 2.59 Å inwards and 0.37 Å outwards; 6 Sc by between 0.41 Å inwards and 0.15 Å outwards. One Pt atom moves into the empty site and leaves its own, so the defect is an antisite beside a vacancy of Pt. The distances that shorten by 0.4 Å or more, to under 3.6 Å, are 1 Pt–Sc from 5.43 to 2.87 Å, 1 Pt–Sc from 5.43 to 3.03 Å, 3 Pt–Pt from 4.63 to 2.90 Å and 1 Pt–Pt from 5.67 to 2.96 Å.", "The final run's finer k-points raised the vacancy's energy by 0.11 eV, which is included. The vacancy is set against the supercell relaxed without it, which lies 0.19 eV under the undistorted crystal. One Pt lies 7.1 Å away, about as far as the supercell reaches, yet its bond to one Pt, which is 4.6 Å from the defect, goes from 3.46 to 3.59 Å. So the distortion may be that of the defect and its copies together, and a lone one's may differ. Those distances are from the nearer of the moved atom's old and new sites. A learned potential (PET-OMat) gave DFT its first guess, and found no other low minimum by pushing the atoms around this vacancy. The potential also relaxed nearby atoms of other elements into the empty site. Only its lowest result was a further starting structure for DFT, with one Pt moved in from 2.8 Å away. That led to the lowest form. Its lead over the other forms may include the crystal's own gain. A form with the site still empty could persist behind a barrier, which wasn't calculated. Such a search can miss a still lower form. Also relaxed: the same site from its first guess, 0.86 eV higher (its largest move is Sc's 0.41 Å).", "The remaining notes are on the crystal's structure and ground state.", "The crystal lies 12 meV per atom above another structure of this formula, one from our own calculations in space group Pmma."]}, "run_times": {"this_property": ["The learned potential PET-OMat, relaxations of a supercell with a vacancy (47 atoms, 1 defect position): 33 s on 16 vCPUs (AMD EPYC).", "r²SCAN relaxation in a fixed cell, 2 runs (47 atoms, 18 k-points): 42 s (8 steps) and 46 s (10 steps) on 16 vCPUs (AMD EPYC).", "r²SCAN single point, 7 runs: from 15 s (47 atoms, 18 k-points) to 96 s (47 atoms, 192 k-points) on 16 vCPUs (AMD EPYC), summing to 4.5 min.", "r²SCAN single point (4 atoms, 6×6×6 k-mesh): 5 s on 4 vCPUs (AMD EPYC).", "r²SCAN relaxation in a fixed cell (47 atoms, 18 k-points, 7 steps): 5.6 min on 4 vCPUs (Intel Xeon).", "r²SCAN relaxation in a fixed cell (48 atoms, 18 k-points, 8 steps): 6.4 min on 16 vCPUs (Intel Xeon).", "r²SCAN single point, 2 runs (47 atoms, 18 k-points, spin-polarised): 7.3 to 11 min each on 4 vCPUs (Intel Xeon).", "r²SCAN single point, 2 runs (192 k-points): 4.0 min (47 atoms) and 10 min (48 atoms) on 16 vCPUs (Intel Xeon).", "Together these used 8.8 vCPU-hours.", "Its runs, timed or not, include those on the perfect crystal, but not any shared ones behind its element's energy.", "Besides those, the learned potential PET-OMat, relaxations with an atom of another element moved into the empty site: 4 min on 16 vCPUs (AMD EPYC), for 64 vacancies at once."]}}